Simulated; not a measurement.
{"formula": "KYCu2O4", "space_group": "P4/mmm", "property": "refractive index and optical absorption", "method": {"name": "r²SCAN by independent particles, moved to HSE06's gap, without excitons, local fields, phonons or spin–orbit coupling", "program": "dft", "known_error": "We have no test on magnets, and in our tests on 54 other crystals with direct gaps over 1.2 eV, it missed the refractive index measured below the gap by 3% on average."}, "notes": ["The onsets share the error of HSE06's gap. In our tests on nine magnetic oxides of copper, HSE06's gap was always wider than the measured one, by 1.4 eV on average.", "The remaining notes are on the crystal's structure and ground state.", "r²SCAN binds monovalent Cu in oxides too weakly against divalent Cu and the metal, by about 0.1 eV for each Cu atom in our test against measurement. So it makes Cu₂O unstable against CuO and Cu, though the real one is stable.", "r²SCAN can choose the wrong magnetic order, or give one to a crystal that really has none."], "caution": "Some of these results are doubtful; see the notes after them.", "values": {"refractive_index_at_long_wavelengths": 2.34, "electronic_permittivity": 5.49, "refractive_index_at_589_nm": 2.58, "refractive_index_at_589_nm_by_polarisation": {"across c": 2.87, "along c": 1.9}, "birefringence_at_long_wavelengths": 0.685, "birefringence_at_589_nm": 0.961, "abbe_number": null, "onset_of_direct_absorption_at_1_per_μm_eV": 3.29, "onset_above_band_gap_eV": 0.87, "onset_of_direct_absorption_at_10_per_μm_eV": 3.32, "direct_absorption_at_589_nm_per_μm": 0, "efficiency_of_an_ideal_solar_cell_0.5_μm_thick_by_direct_absorption_percent": 1.7}, "structure": {"cell": {"a": 3.846, "c": 7.036}, "sites": [["K", "1a", 0, 0, 0], ["Y", "1b", 0, 0, 0.5], ["Cu", "2h", 0.5, 0.5, 0.2795], ["O", "4i", 0, 0.5, 0.2978]], "relaxed_in": "r²SCAN", "starting_structure": "a calculated one from the Materials Project"}, "ground_state": {"method": "r²SCAN", "program": "dft", "energy_above_hull_meV_per_atom": 6, "magnetic_order": "antiferromagnetic"}, "notes_on_the_results": {"notes": ["Every transition is moved up by 2.13 eV, which makes the least direct gap 3.11 eV, as in HSE06. The band gap in HSE06 is 2.42 eV, and without phonons nothing is absorbed between the two.", "The transition across r²SCAN's least direct gap is forbidden or nearly so: its Kane energy 2|p|²/m is under 0.01 eV. The first transition at that point whose mean Kane energy is 1 eV or more lies 2.01 eV higher.", "The polarisations' onsets lie close together: their spread, from where one reaches 1 per μm to where all do, is 0.06 eV.", "Up to 10 eV, the mean ε₂, smoothed by 0.1 eV, has peaks of 22 at 3.5 eV, 2.5 at 5.6 eV, 2.9 at 7.0 eV and 2.9 at 8.9 eV.", "The mean index rises by 0.2678 from 656 to 486 nm, for an Abbe number of 5.9, which doesn't count, since with phonons the crystal would absorb some of that light across its indirect gap.", "Sunlight (AM1.5G) offers 7.2 mA/cm² above the band gap of 2.42 eV, of which a film 500 nm thick on a mirror, with no reflection at its front, absorbs 0.9 by direct transitions. With only the radiative loss of a perfect absorber with that gap, a film's efficiency would be 1.7%. With so indirect a gap a real film also absorbs with a phonon's help, as silicon does, and could be far more efficient. That is as uncertain as the absorption near the edge.", "The shift exceeds the gap that it corrects, so the strength of the absorption near the edge is uncertain. Where that absorption is strong, the index is uncertain too, even at long wavelengths. In a magnet one shift for all transitions is crude, and those within an ion's own shell, which colour many such crystals, are missing.", "The remaining notes are on the crystal's structure and ground state.", "Without a U, the gap in r²SCAN of a compound with moments on an open d shell can be several times too narrow."]}, "run_times": {"this_property": ["HSE06 single point (16 atoms, 32 k-points, spin-polarised): 28 s on 16 vCPUs (Intel Xeon).", "r²SCAN single point with independent-particle optics (16 atoms, 192 k-points, 48-point k-mesh for the optics, 139 bands, k·p interpolation between the k-points, spin-polarised): 4.0 min on 4 vCPUs (Intel Xeon).", "r²SCAN single point with independent-particle optics (16 atoms, 192 k-points, 1 k-point for the optics, 31 empty bands, spin-polarised): 78 s on 4 vCPUs (Intel Xeon).", "Together these used 29 vCPU-minutes."]}}